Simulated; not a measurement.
{"film": "amorphous As₂Se₃", "gas": "O₂", "method": "Plane-wave PAW DFT in VASP 6.6.1, at Γ, in fixed periodic cells with one neutral molecule or atom of the gas. The learned potential PET-MAD-S 1.6, with D3, proposed the sites and paths, and chose the optimiser's steps. It knows no spin, so it was shown N₂ in place of O₂. The search can therefore miss places where O₂ takes an electron from the film or reacts with it. Any structure here was then relaxed on r²SCAN+rVV10's own forces, with a cutoff of 400 eV and VASP's standard PAW datasets for most non-metals. Those settings also gave the vibrations, and leave multiple bonds such as N₂'s about 1% too long. Energies are single points at those structures, with more accurate datasets and a cutoff of 600 eV, in r²SCAN+rVV10, rev-vdW-DF2, PBE0-D3(BJ) and r²SCAN. The last lacks long-range dispersion, and any of them may prefer another site or path than the first's. O₂ is held in its triplet. Energies have no zero-point or thermal term, unless they say so.", "cells": "The film is modelled by 6 periodic cells, with no surface, which were chosen from 10 for a low energy and a wide gap. First a learned NEP potential quenched them from the melt at a median of about 0.5 K/ps under 0.3 GPa, and the learned PET-MAD-S 1.6 annealed those. r²SCAN, in an earlier build of our DFT code, then aged each by keeping whichever of over 100 local disturbances lowered it, and r²SCAN+rVV10 relaxed it to zero stress. This case tried 5 of them, with their atoms relaxed again in VASP.", "check_against_measurements": "This case has no verdict of its own. r²SCAN+rVV10's medians, with zero-point energy, were compared with measurements by marks that were set beforehand. For He, Ne, H₂, O₂, Ar and N₂ in plain, melt-quenched amorphous SiO₂ they're 0.07 eV from silica glass's heats of solution on average, and five bind too strongly. That passes the mark of 0.1 eV, but is 64% of their mean size, so it shows little more than that they're small. SiO₂ of ordinary density that was built by bond switching does the same.", "known_errors": "These are in r²SCAN+rVV10, with percentages of the values' mean size. A case's cells scatter by 0.12 eV (33%) on average, as a standard deviation, so a median of five is itself rough. In cells of 22 films, nearly all of light elements, eight k-points, relaxing at the final settings, or single points in a second code (our DFT code) each moved the value by at most 0.006 eV (under 2%) on average, as did eight copies of the cell with one molecule, in the learned potential. A harder search from another seed found a site more than 0.05 eV lower in 1 of 30 cells, by 0.38 eV (57% of that one).", "film_alone": {"atoms_in_a_cell": {"As": 42, "Se": 63}, "density_g_per_cm3": 4.41, "median_gap_at_Γ_eV": {"r²SCAN+rVV10": 1.4, "rev-vdW-DF2": 1.16, "PBE0-D3(BJ)": 2.58, "r²SCAN": 1.42}}, "definitions": "A cell's energy of solution is that of moving one molecule or atom from the vacuum to the lowest site found in that cell, and is negative where it binds. The gas has to stay whole, with no new covalent bond, though it may bind to a metal's ion, and H₂O, NH₃, HF and H₂ to any cation. The potential relaxed it from dozens of starts in each cell, and r²SCAN+rVV10 from the lowest few of those. A real film also has rare sites that cells so small lack, which could hold the first of a gas more tightly. The gas's vibrations are harmonic, with the film held. One whose force constant is negative or under 0.05 eV/Å² is listed as soft, and is raised to that wherever it's used. The film's strain energy is that of its atoms as they stand, with the gas taken away, minus the relaxed film's. Two of the film's atoms count as bonded up to 0.33 Å beyond their covalent radii's sum, but not a metal to a metal, Si or Ge, nor two cations that only share an edge. A bond is listed as broken or made only if their distance also changes by more than 0.5 Å.", "cells_with_a_value": 5, "free_gas_in_r²SCAN+rVV10": {"bonds_Å": [1.224], "wavenumbers_per_cm": [1640]}, "median_energy_of_solution_eV": {"r²SCAN+rVV10": -0.18, "rev-vdW-DF2": -0.17, "PBE0-D3(BJ)": -0.09, "r²SCAN": 0.05}, "methods_with_dispersion_agree": {"on_the_sign": true, "spread_eV": 0.09, "as_a_percent_of_r²SCAN+rVV10's": 50}, "r²SCAN+rVV10's_median_with_the_gas's_zero-point_energy_eV": -0.16, "by_cell": {"cell 1": {"energy_above_the_free_gas_eV": {"r²SCAN+rVV10": -0.16, "rev-vdW-DF2": -0.17, "PBE0-D3(BJ)": -0.05, "r²SCAN": 0.08}, "r²SCAN+rVV10": {"zero-point_energy_above_the_free_gas's_eV": 0.02, "gas's_wavenumbers_per_cm": ["soft", 40, 80, 110, 130, 1550], "gas's_bonds_Å": [1.23], "nearest_contacts_Å": "O···As 3.00, O···As 3.03, O···As 3.15, O···As 3.24, O···Se 3.36, O···Se 3.37", "gas's_Bader_charge": -0.11, "gas's_share_of_its_free_spin": 0.95, "from_its_centre_to_the_untouched_film's_nearest_atom_Å": 2.8, "film's_largest_move_Å": "Se 0.65", "film's_strain_energy_eV": 0.06, "film's_bonds_changed": "none", "gas's_atoms_from_its_centre_Å": "O -0.03 -0.18 0.59; O 0.03 0.18 -0.59", "film's_atoms_within_4_Å_of_that_centre": "As -0.02 3.33 -0.39; As 1.93 -2.19 1.73; As 1.35 -1.30 -2.84; Se -3.08 1.17 0.91; Se -0.55 -3.53 -0.95; As -0.44 -2.80 2.45; Se 1.92 0.97 -3.26; Se 2.26 1.78 2.73"}}, "cell 2": {"energy_above_the_free_gas_eV": {"r²SCAN+rVV10": -0.18, "rev-vdW-DF2": -0.15, "PBE0-D3(BJ)": -0.09, "r²SCAN": 0.05}, "r²SCAN+rVV10": {"zero-point_energy_above_the_free_gas's_eV": 0.02, "gas's_wavenumbers_per_cm": [40, 70, 90, 90, 130, 1580], "gas's_bonds_Å": [1.227], "nearest_contacts_Å": "O···Se 3.15, O···Se 3.20, O···As 3.31, O···Se 3.37, O···Se 3.38, O···Se 3.39", "gas's_Bader_charge": -0.08, "gas's_share_of_its_free_spin": 0.97, "from_its_centre_to_the_untouched_film's_nearest_atom_Å": 2.86, "film's_largest_move_Å": "Se 0.31", "film's_strain_energy_eV": 0.05, "film's_bonds_changed": "none", "gas's_atoms_from_its_centre_Å": "O -0.24 -0.54 0.17; O 0.24 0.54 -0.17", "film's_atoms_within_4_Å_of_that_centre": "Se 2.89 -1.04 0.72; Se -1.41 -0.59 -3.00; Se -3.17 1.13 -0.21; Se -0.13 2.96 1.83; As -3.45 -1.24 -0.17; Se -2.75 -1.65 2.14; Se 2.18 -0.58 -3.14; Se -1.22 3.00 -2.19; Se -0.62 0.04 3.87; As 2.70 1.70 -2.33; Se 0.56 -3.29 2.13"}}, "cell 3": {"energy_above_the_free_gas_eV": {"r²SCAN+rVV10": -0.13, "rev-vdW-DF2": -0.17, "PBE0-D3(BJ)": 0.03, "r²SCAN": 0.12}, "r²SCAN+rVV10": {"zero-point_energy_above_the_free_gas's_eV": 0.02, "gas's_wavenumbers_per_cm": [40, 70, 80, 120, 170, 1470], "gas's_bonds_Å": [1.24], "nearest_contacts_Å": "O···As 2.81, O···Se 3.06, O···Se 3.08, O···Se 3.18, O···As 3.22, O···Se 3.34", "gas's_Bader_charge": -0.17, "gas's_share_of_its_free_spin": 0.93, "from_its_centre_to_the_untouched_film's_nearest_atom_Å": 2.79, "film's_largest_move_Å": "Se 0.40", "film's_strain_energy_eV": 0.07, "film's_bonds_changed": "none", "gas's_atoms_from_its_centre_Å": "O 0.27 -0.22 0.51; O -0.27 0.22 -0.51", "film's_atoms_within_4_Å_of_that_centre": "As 0.28 1.78 2.47; Se -0.93 3.00 0.67; As -2.79 -1.71 0.01; Se 1.28 -3.03 -0.17; Se 1.23 -0.56 -3.20; As 2.26 2.69 -0.66; Se -3.56 0.51 0.65; As 3.00 -2.08 1.33; Se -2.29 2.03 -2.47"}}, "cell 4": {"energy_above_the_free_gas_eV": {"r²SCAN+rVV10": -0.21, "rev-vdW-DF2": -0.18, "PBE0-D3(BJ)": -0.16, "r²SCAN": 0.01}, "r²SCAN+rVV10": {"zero-point_energy_above_the_free_gas's_eV": 0.01, "gas's_wavenumbers_per_cm": ["soft", 30, 40, 60, 70, 1590], "gas's_bonds_Å": [1.228], "nearest_contacts_Å": "O···Se 3.37, O···Se 3.52, O···Se 3.53, O···As 3.55, O···As 3.61, O···Se 3.84", "gas's_Bader_charge": -0.06, "gas's_share_of_its_free_spin": 0.99, "from_its_centre_to_the_untouched_film's_nearest_atom_Å": 2.81, "film's_largest_move_Å": "Se 2.70", "film's_strain_energy_eV": 0.08, "part_of_that_which_stays_once_the_film_is_relaxed_without_the_gas_eV": 0.07, "film's_bonds_changed": "none", "gas's_atoms_from_its_centre_Å": "O 0.20 0.00 -0.58; O -0.20 0.00 0.58", "film's_atoms_within_4_Å_of_that_centre": "Se -3.44 -0.51 -0.17; Se 2.28 2.27 1.65; Se 2.00 -3.02 -0.36; As -0.29 -3.81 -0.08; As 0.47 3.36 -1.89; Se -2.44 3.09 -0.28"}}, "cell 5": {"energy_above_the_free_gas_eV": {"r²SCAN+rVV10": -0.23, "rev-vdW-DF2": -0.22, "PBE0-D3(BJ)": -0.16, "r²SCAN": -0.02}, "r²SCAN+rVV10": {"zero-point_energy_above_the_free_gas's_eV": 0.02, "gas's_wavenumbers_per_cm": [30, 50, 60, 90, 100, 1600], "gas's_bonds_Å": [1.227], "nearest_contacts_Å": "O···Se 3.31, O···Se 3.38, O···Se 3.51, O···Se 3.52, O···Se 3.53, O···Se 3.55", "gas's_Bader_charge": -0.06, "gas's_share_of_its_free_spin": 0.98, "from_its_centre_to_the_untouched_film's_nearest_atom_Å": 3.28, "film's_largest_move_Å": "Se 0.25", "film's_strain_energy_eV": 0.02, "film's_bonds_changed": "none", "gas's_atoms_from_its_centre_Å": "O -0.05 -0.08 0.61; O 0.05 0.08 -0.61", "film's_atoms_within_4_Å_of_that_centre": "Se -2.63 -2.21 0.18; Se 3.47 -0.13 0.57; Se -3.29 1.24 -0.28; Se 1.20 2.68 -2.29; Se 1.69 2.08 2.79; As 3.06 2.24 0.81; Se -2.25 -0.71 -3.15"}}}, "run_times": ["r²SCAN+rVV10 relaxation and vibrations of the free gas, in VASP (2 atoms): 442 s on 16 vCPUs (AMD EPYC).", "single points in r²SCAN+rVV10, then rev-vdW-DF2, then r²SCAN, then PBE0-D3(BJ), in VASP, 16 runs (2 to 107 atoms): 340 to 18,589 s each on 16 vCPUs (AMD EPYC, Intel Xeon).", "r²SCAN+rVV10 relaxation of the film alone, in VASP, 13 runs (105 atoms): 511 to 1,795 s each on 16 vCPUs (AMD EPYC, Intel Xeon).", "the search for sites and paths with the learned potential PET-MAD-S 1.6, 5 runs (107 atoms): 3,414 to 6,976 s each on 16 vCPUs (AMD EPYC, Intel Xeon).", "r²SCAN+rVV10 relaxation of the gas at a site, in VASP, 19 runs (107 atoms): 957 to 3,433 s each on 16 vCPUs (AMD EPYC, Intel Xeon).", "r²SCAN+rVV10 search for the saddle at a top, in VASP, 54 runs (107 atoms): 1,526 to 18,437 s each on 16 vCPUs (AMD EPYC, Intel Xeon).", "r²SCAN+rVV10 relaxations from both sides of the highest top, in VASP, 5 runs (107 atoms): 3,295 to 7,398 s each on 16 vCPUs (AMD EPYC).", "single points in r²SCAN+rVV10, in VASP, 10 runs (105 atoms): 651 to 1,447 s each on 16 vCPUs (AMD EPYC, Intel Xeon).", "r²SCAN+rVV10 vibrations of the gas in the held film, in VASP, 10 runs (107 atoms): 2,435 to 4,622 s each on 16 vCPUs (AMD EPYC, Intel Xeon)."]}